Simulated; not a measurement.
{"formula": "LiN3", "space_group": "C2/m", "property": "the elastic constants, and the bulk, shear and Young's moduli", "method": {"name": "small strains, starting from the crystal as relaxed in MS2", "program": "VASP 6.6.1", "run_in": "MS2", "as_run": ["VASP strained the relaxed crystal, in MS2."], "by_quantity": ["bulk modulus: MS2, Hill's mean"], "in_general": "The cell is strained slightly along each independent direction, its atoms are relaxed, and the elastic constants are read from the stresses, in the ground state's own method and magnetic order. The moduli are Hill's means for a dense polycrystal at 0 K. They say how a perfect crystal gives at first, and nothing of when it yields or breaks. Our DFT code, VASP or ABINIT gives the forces and stresses, and our own scripts fit the constants to them. Outside our DFT code they also relax the atoms, and they correct VASP's stress for its cutoff."}, "notes": ["VASP strained the relaxed crystal, in MS2."], "caution": "Some of these results are doubtful; see the notes after them.", "values": {"bulk_modulus_in_GPa": 33, "shear_modulus_in_GPa": 14, "Young's_modulus_in_GPa": 36}, "structure": {"cell": {"a": 5.543, "b": 3.295, "c": 4.854, "beta": 105.43}, "sites": [["Li", "2a", 0, 0, 0], ["N", "2d", 0, 0.5, 0.5], ["N", "4i", 0.3857, 0, 0.2587]], "relaxed_in": "MS2", "starting_structure": "a calculated one from the Materials Project"}, "notes_on_the_results": {"notes": ["Elastic constants in GPa (atoms relaxed under strains of about 1%, x along a and y in the plane of a and b): C₁₁ = 63.1, C₁₂ = 16.6, C₁₃ = 6.4, C₂₂ = 53.7, C₂₃ = 14.5, C₃₃ = 145, C₄₄ = 1.6, C₅₅ = 21.2, C₆₆ = 19.7, C₁₅ = 8.8, C₂₅ = 2.5, C₃₅ = 25.2, C₄₆ = −3.1.", "A polycrystal, by Hill's mean: bulk modulus 33.1 GPa, shear modulus 13.9 GPa, Young's modulus 36.5 GPa, Poisson's ratio 0.32. The crystal is so anisotropic that the mean is only a rough guide, since Reuss's and Voigt's bounds put the shear modulus between 4.3 and 23.4 GPa."]}, "run_times": {"this_calculation": ["The learned potential PET-OMat, finite-difference Hessian to precondition DFT's relaxation, 9 runs (4 atoms): 11 to 12 s each on 4 vCPUs (AMD EPYC), summing to 1.7 min.", "VASP, MS2 relaxation in a fixed cell for the elastic constants, 5 runs (4 atoms, 405 k-points): from 72 s (2 steps) to 5.2 min (7 steps) on 4 vCPUs (AMD EPYC), summing to 13 min.", "VASP, MS2 relaxation in a fixed cell for the elastic constants, 4 runs (4 atoms, 405 k-points): from 2.2 min (3 steps) to 4.0 min (5 steps) on 16 vCPUs (AMD EPYC), summing to 13 min.", "Together these used 4.3 vCPU-hours."]}}